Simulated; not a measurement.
{"formula": "Sc6Zr2Ti", "space_group": "P4_2/mnm", "property": "plasma frequency and Fermi velocity", "method": {"name": "r²SCAN", "program": "The DFT code and BoltzTraP2 26.3.1", "known_error": "In our tests on 28 metals, its plasma frequencies missed the measured ones by 13% in the median and were mostly too high, most of all in the magnets Fe and FeSn, at 1.7 and 2.6 times the measured."}, "notes": ["BoltzTraP2 interpolated the bands from 1595 irreducible k-points. The sums over the Fermi surface are at 300 K, without spin–orbit coupling. The plasma frequency is Drude's, unscreened. All electrons are taken to have one mean free path λ, which isn't calculated. Correlations that make electrons heavier are left out.", "These are the figures of the magnetic order that is given, and can change much with that order.", "The remaining notes are on the crystal's structure and ground state.", "r²SCAN can give a metal moments that are too large, or that the real one lacks, and can choose the wrong order."], "values": {"plasma_frequency_eV": 1.7, "rms_fermi_velocity_1e5_m_per_s": 1.52, "resistivity_times_mean_free_path_1e-16_ohm_m2": 28.6, "lowest_plasma_frequency_eV": 1.51, "highest_plasma_frequency_eV": 1.79, "resistivity_times_mean_free_path_along_best_axis_1e-16_ohm_m2": 27.5, "resistivity_times_mean_free_path_along_worst_axis_1e-16_ohm_m2": 31.1}, "structure": {"cell": {"a": 9.7, "c": 4.524}, "sites": [["Sc", "4f", 0.3393, 0.3393, 0], ["Sc", "8i", -0.002, 0.6764, 0], ["Zr", "4g", 0.3411, 0.6589, 0], ["Ti", "2a", 0, 0, 0]], "relaxed_in": "r²SCAN", "starting_structure": "a calculated one from the Alexandria database"}, "ground_state": {"method": "r²SCAN", "program": "dft", "energy_above_hull_meV_per_atom": 88, "magnetic_order": "antiferromagnetic"}, "notes_on_the_results": {"notes": ["The plasma frequency is 1.79 eV in the ab plane and 1.51 along c, with a root mean square of 1.70. On their own k-mesh, these sums have 1.13 states per eV and atom at the Fermi level.", "The resistivity times λ is 27.5 × 10⁻¹⁶ Ω m² in the ab plane and 31.1 along c, with a harmonic mean of 28.6."]}, "run_times": {"this_property": ["r²SCAN single point with band energies, 13 runs (18 atoms, 275 k-points, spin-polarised): from 74 s (bands at 39 k-points) to 4.8 min (bands at 320 k-points) on 16 vCPUs, summing to 35 min.", "BoltzTraP2, band interpolation and Boltzmann transport, 5 runs (18 atoms): from 5 s (46 bands, 39 irreducible k-points) to 28 s (48 bands, 1,595 irreducible k-points) on 4 vCPUs (Intel Xeon), summing to 52 s.", "Together these used 9.4 vCPU-hours."]}}